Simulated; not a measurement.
{"formula": "Ir3Si5", "space_group": "P2_1/c", "property": "point defect", "of": {"defect": "Ga on Si's site", "site": ["Si", "4e", 0.4473, 0.2197, 0.3066]}, "method": {"name": "DD-RSH-CAM supercell at one k-point, with the atoms held where r²SCAN left them after a search in PBEsol, and corrected for its size", "program": "VASP 6.6.1, with our DFT code for the band gap and the permittivities, and pydefect 0.10.1 for the correction", "known_error": "Four deep acceptors' levels were 0.4 to 1.2 eV deeper than measured."}, "notes": ["This method can miss carriers that trap themselves on low-spin Co in its oxides, so it may miss one on Ir here, and a shallow level may in truth be deep.", "Only the nearest neighbours are listed, so longer bonds may be left out.", "A shallow level's depth isn't the hybrid's own, since the model takes its mass and permittivity from the study in r²SCAN.", "The remaining notes are on the crystal's structure and ground state.", "In an intermetallic compound, boride, carbide or silicide of a transition metal, the gap in r²SCAN can be too wide as well as too narrow."], "caution": "Some of these results are doubtful; see the notes after them.", "structure": {"cell": {"a": 6.427, "b": 14.223, "c": 11.563, "beta": 116.51}, "sites": [["Ir", "4e", 0.0491, 0.2475, 0.2557], ["Ir", "4e", 0.0801, 0.5432, 0.2725], ["Ir", "4e", 0.2332, 0.6642, 0.9941], ["Ir", "4e", 0.236, 0.6662, 0.6329], ["Ir", "4e", 0.4283, 0.0983, 0.1111], ["Ir", "4e", 0.4324, 0.0933, 0.6033], ["Si", "4e", 0.0482, 0.1495, 0.0912], ["Si", "4e", 0.0732, 0.1573, 0.4316], ["Si", "4e", 0.1339, 0.1094, 0.6716], ["Si", "4e", 0.1387, 0.1133, 0.8912], ["Si", "4e", 0.2569, 0.5105, 0.924], ["Si", "4e", 0.2587, 0.5123, 0.7052], ["Si", "4e", 0.328, 0.5566, 0.165], ["Si", "4e", 0.3507, 0.5627, 0.5086], ["Si", "4e", 0.3827, 0.7482, 0.8562], ["Si", "4e", 0.4473, 0.2197, 0.3066]], "relaxed_in": "r²SCAN", "starting_structure": "a calculated one from the Materials Project"}, "values": {"host_band_gap_eV": 1.31, "stable_charges": [0, -1], "transition_levels": [{"charges": "0/-1", "above_valence_band_eV": 0.01, "below_conduction_band_eV": 1.3, "kind": "shallow acceptor"}]}, "ground_state": {"method": "r²SCAN", "program": "our DFT code", "energy_above_hull_meV_per_atom": 0, "magnetic_order": "none"}, "notes_on_the_results": {"notes": ["Charges from +1 to −1 were calculated, in a supercell of 128 atoms whose images lie 11.6 Å apart. There, at one mean-value k-point, away from Γ, VASP relaxed eight defect structures with PBEsol, and then, with r²SCAN, the best at each charge that the defect held. A relaxation stops, often at its first step in the second functional, once it is predicted to gain under 4 meV more in the first or 8 meV in the second, and that gain is counted. One that runs out of steps may have up to 50 meV left. The size correction (after Kumagai and Oba) uses a static permittivity of 29 to 33 by axis. Of three sites it is on the one that is lowest at a charge of −1, by 0.10 and 0.23 eV in PBEsol. Its other charges were started only there, and on another site its levels may differ. Of the ten sites that Si has, only three were calculated.", "VASP then ran DD-RSH-CAM on two of the defect's structures and on the perfect cell, with the atoms held. Those are the states that were stable in r²SCAN or might become so, and the hybrid hasn't tested any other charge. The valence-band top is the perfect cell's highest level, moved by r²SCAN's step from its k-point to the true top, and the gap of 1.3 eV is DD-RSH-CAM's by our DFT code. These values leave out spin–orbit coupling, which narrows the ground state's gap by 0.06 eV. DD-RSH-CAM's share of exact exchange falls from 100% at short range to 6% at long range, which is the inverse of the crystal's electronic permittivity, and is half way between at 0.3 Å. Where a band edge is made of d levels whose shell isn't full, DD-RSH-CAM's gap can be far too wide: by 1 to 3 eV in the monoxides from MnO to NiO (Liu et al., 2020, J. Phys.: Condens. Matter 32, 015502). In our tests it is 0.7 eV too wide in TiO₂, whose shell is empty, and in LiCoO₂, whose cobalt has no moment, it is 6.5 eV where HSE06 gives 4.2.", "As the Fermi level rises through the gap, the defect's charge goes from 0 to −1. (0/−1) is shallow: no deeper state of its hole was found, and a hydrogen-like model with a calculated band mass of 0.96 free-electron masses binds it by roughly 0.013 eV. No positive state was found to be stable in the gap.", "Counting from the valence-band top, the study from r²SCAN's energies, in HSE06's gap of 1.5 eV, has (0/−1) shallow, about 0.013 eV from the valence-band top by a hydrogen-like model.", "At a charge of −1, it has 3 Ir at 2.42 to 2.52 Å and 3 Si at 2.71 to 2.85 Å, where Si had 4 Ir at 2.39 to 2.80 Å and 3 Si at 2.60 to 2.84 Å.", "In DD-RSH-CAM some of the charge is in a band at a charge of 0, so that state is left out.", "These further numbers aren't settled. A state at a charge of 0 isn't counted, since some of the charge is in a band. If it is counted, then by DD-RSH-CAM's own states, at 0 and −1, (0/−1) lies 0.10 eV above the valence-band top. The energy of so spread a hole depends on the cell. At its one k-point, the perfect crystal's highest filled level lies 0.09 eV below the valence-band top, and the hole gains up to 0.09 eV by exchange with itself."]}, "run_times": {"this_property": ["Our DFT code, r²SCAN DFPT permittivity and Born charges with their ground state (64 atoms, 36 k-points, further k-points of its own for the field's response): 6.7 min on 16 vCPUs (AMD EPYC).", "Our DFT code, RPA@r²SCAN dielectric matrix at one q-point with its ground state (64 atoms, 2 k-points, 3,946 empty bands, 100 eV screening cutoff): 11 min on 16 vCPUs (AMD EPYC).", "Our DFT code, DD-RSH-CAM single point (64 atoms, 6 k-points): 4.6 min on 32 vCPUs (AMD EPYC).", "Our DFT code, DD-RSH-CAM's screened stand-in single point with band energies (64 atoms, 6 k-points, bands at 3 k-points): 6.0 min on 32 vCPUs (AMD EPYC).", "Our DFT code, r²SCAN single point (64 atoms, 12 k-points): 14 s on 16 vCPUs (AMD EPYC).", "Our DFT code, HSE06 single point with band energies (64 atoms, 6 k-points, bands at 3 k-points): 5.0 min on 32 vCPUs (AMD EPYC).", "Our DFT code, r²SCAN single point with band energies (64 atoms, 24 k-points, bands at 4 k-points): 25 s on 16 vCPUs (AMD EPYC).", "Our DFT code, r²SCAN DFPT Γ-point phonons, permittivity and Born charges with their ground state (64 atoms, 36 k-points, further k-points of its own for the field's response): 37 min on 16 vCPUs (AMD EPYC).", "pydefect, finite-size charge corrections, 8 runs: 2 to 3 s each on 4 vCPUs, summing to 20 s.", "Its runs, timed or not, include those on the perfect crystal, and the semilocal search for the defect's structures."]}}